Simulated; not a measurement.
{"formula": "LiCe3(PO4)4", "space_group": "P1", "property": "refractive index and optical absorption", "method": {"name": "r²SCAN+U by independent particles, moved to HSE06's gap, without excitons, local fields, phonons or spin–orbit coupling", "program": "dft"}, "notes": ["Coordinates of k are in the reciprocal axes of the conventional cell.", "The remaining notes are on the crystal's structure and ground state.", "An order of f orbitals can distort a crystal far more here than it really does.", "In our tests on UO₂, CeO₂ and CeF₃, the gap in r²SCAN+U was about 1 to 3 eV too narrow (against the measured gaps in Chen and Kaltsoyannis, J. Phys. Chem. C 126, 11426, 2022; Lukens et al., Chemical Science, 2023; and Itoh et al., Journal of Luminescence, 2009).", "r²SCAN+U can choose the wrong magnetic order, or give one to a crystal that really has none."], "caution": "Some of these results are doubtful; see the notes after them.", "values": {"refractive_index_at_589_nm": null, "onset_of_direct_absorption_at_1_per_μm_eV": null}, "structure": {"cell": {"a": 5.835, "b": 5.846, "c": 9.26, "alpha": 84.18, "beta": 83.29, "gamma": 73.63}, "sites": [["Li", "1a", 0, 0, 0], ["Ce", "1a", 0.1821, 0.0786, 0.3919], ["Ce", "1a", 0.5548, 0.4544, 0.5365], ["Ce", "1a", 0.6755, 0.5947, 0.9204], ["P", "1a", 0.2979, 0.2063, 0.787], ["P", "1a", 0.4451, 0.3294, 0.1555], ["P", "1a", 0.8134, 0.7102, 0.2799], ["P", "1a", 0.9301, 0.8344, 0.6617], ["O", "1a", 0.0456, 0.3068, 0.8598], ["O", "1a", 0.1816, 0.7403, 0.58], ["O", "1a", 0.2811, 0.1686, 0.1484], ["O", "1a", 0.2951, 0.2028, 0.6181], ["O", "1a", 0.3522, 0.5832, 0.0842], ["O", "1a", 0.4047, 0.9553, 0.8556], ["O", "1a", 0.4532, 0.3339, 0.3238], ["O", "1a", 0.463, 0.374, 0.7945], ["O", "1a", 0.558, 0.7977, 0.3612], ["O", "1a", 0.6967, 0.2396, 0.0765], ["O", "1a", 0.7686, 0.6688, 0.6501], ["O", "1a", 0.8019, 0.7007, 0.1173], ["O", "1a", 0.836, 0.083, 0.5812], ["O", "1a", 0.9061, 0.4579, 0.3585], ["O", "1a", 0.9339, 0.844, 0.825], ["O", "1a", 0.9676, 0.872, 0.3002]], "relaxed_in": "r²SCAN+U (U = 1 eV on Ce)", "starting_structure": "a guess, made by putting other elements into another crystal's structure, and relaxing or resizing it with learned potentials"}, "ground_state": {"method": "r²SCAN+U", "program": "dft", "energy_above_hull_meV_per_atom": 0, "magnetic_order": "ferromagnetic", "kind_of_order_is_decided_in_this_method": false}, "notes_on_the_results": {"notes": ["The unshifted direct gap is under 0.15 eV. The dipoles grow as one over that gap, and a shift doesn't shrink them, so the absorption near the edge can be far too high. So none of the figures in these notes is given as a value.", "Optical spectrum by independent particles, in the DFT code with r²SCAN+U, without excitons, local fields, phonons or spin–orbit coupling. Every transition is moved up by 0.25 eV, which makes the least direct gap 0.36 eV, as in HSE06. That is also its band gap. The calculated cell is nearly 2 copies of a smaller one, whose bands it folds together, so the least direct gap here may be an indirect gap of that smaller cell.", "The transition across r²SCAN+U's least direct gap, at the zone-boundary point k = (0.5, 0, 0.5) in this cell's folded zone, is forbidden or nearly so: its Kane energy 2|p|²/m is under 0.01 eV. No transition at that point up to 3.0 eV higher has a mean Kane energy of 1 eV. But absorption is strong just above that gap, from transitions at other k-points, so this one doesn't describe the edge, which is given no Kane energy.", "Averaged over polarisations, absorption reaches 1 per μm (10⁴ cm⁻¹) at 0.36 eV, which is at the band gap of 0.36 eV, and 10 per μm at 0.36 eV. At 589 nm (2.10 eV) it is 0.57 per μm.", "Some polarisation reaches 1 per μm at 0.36 eV, and each has done so by 0.57 eV. But they don't all reach it at once until 2.18 eV, so no spread is given.", "Up to 7 eV, the mean ε₂, smoothed by 0.1 eV, has peaks of 2.1 at 2.5 eV and 1.7 at 3.7 eV.", "With the ions held, the mean permittivity is 7.96 in the static limit, for a long-wave index of 2.82 and a birefringence of 1.887. At 589 nm the mean refractive index is 2.22 (2.12 at 41° from c, 2.17 at 52° from b and 2.37 at 50° from c), with a birefringence of 0.248. That photon's energy lies above the direct gap, so the index there is the real part of a complex one, and can change fast with the wavelength. The mean index doesn't rise from 656 nm to 486, where it is 2.08 and 2.00, so it has no Abbe number.", "Sunlight (AM1.5G) offers 67.5 mA/cm² above the band gap of 0.36 eV, of which a film 500 nm thick on a mirror, with no reflection at its front, absorbs 23.6. With only the radiative loss of a perfect absorber with that gap, the film's efficiency would be 2.1%.", "The shift exceeds the gap that it corrects, so the strength of the absorption near the edge is uncertain. In a magnet one shift for all transitions is crude, and those within an ion's own shell, which colour many such crystals, are missing. Local fields, which are strong in a molecule or a molecular ion, would lower the index most along its bonds, and can halve the birefringence. r²SCAN+U misplaces the f levels of Ce, so the transitions from or to them are unreliable.", "The remaining notes are on the crystal's structure and ground state.", "The crystal's relaxation began in space group Cm with 24 atoms in the primitive cell, and didn't keep that symmetry.", "The magnetic order is undecided, since the lowest states are too close to rank with confidence."], "on_the_method": {"known_error": "Our tests don't cover a spectrum that fails its checks."}}, "run_times": {"this_property": ["HSE06 single point with band energies, with its SCF unconverged, 2 runs (24 atoms, 32 k-points, spin-polarised): 3.2 h (bands at 7 k-points) and 3.7 h (bands at 6 k-points) on 16 vCPUs (Intel Xeon).", "HSE06 single point with band energies, 3 runs (24 atoms, 32 k-points, spin-polarised): from 2.1 h to 2.9 h (both of those: bands at 6 k-points) on 16 vCPUs, summing to 7.2 h.", "PBEsol+U single point, with its SCF unconverged (24 atoms, 12 k-points, spin-polarised): 83 s on 4 vCPUs (Intel Xeon).", "PBEsol+U single point, 2 runs (24 atoms, 12 k-points, spin-polarised): 54 s to 7.4 min each on 4 vCPUs (Intel Xeon).", "PBEsol+U search for the lowest filling of the orbitals (24 atoms, 12 k-points, spin-polarised, light settings): 2.8 min on 4 vCPUs (Intel Xeon).", "r²SCAN+U single point with independent-particle optics, 2 runs (24 atoms, 336 k-points, spin-polarised): 20 min (1 k-point for the optics, 64 empty bands) and 34 min (103 empty bands, k·p interpolation between the k-points) on 16 vCPUs.", "Together these used 242 vCPU-hours."]}}